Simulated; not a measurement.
{"formula": "RaFe2AmO5", "space_group": "P4/nmm", "property": "refractive index and optical absorption", "method": {"name": "r²SCAN+U by independent particles, moved to HSE06's gap, without excitons, local fields, phonons or spin–orbit coupling", "program": "dft", "known_error": "In our test on PbTe, whose gap spin–orbit coupling nearly closes, this method falsely made it a solar cell of 28% efficiency."}, "notes": ["Spin–orbit coupling, which is left out, splits a partly filled f shell, and may change the gap and this spectrum markedly.", "HSE06 can hold up moments and open a false gap in a compound that is really a metal, as many with one d electron or a mixed valence are.", "The onsets share the error of HSE06's gap. We have no test on such magnets, and in our tests on four magnetic dioxides of actinides HSE06 missed the measured gap by 0.3 eV on average.", "The remaining notes are on the crystal's structure and ground state.", "Nearly all the compounds of Am and Ra from which the hull is built are copies of like elements' compounds, so a missing competing phase is likelier than usual.", "A partly filled 5f shell has several states in r²SCAN, and a calculation can end in one that is up to 0.1 eV per atom above the lowest, with another gap and another ranking of the magnetic orders. An order of the 5f electrons can distort a crystal far more here than it really does: in our tests it strained a cubic one by 3.5%. In our tests against measurement, r²SCAN bound trivalent americium too weakly, by about 0.8 eV for each Am atom, and tetravalent by 0.4. So it can make americium divalent where it really isn't.", "The ground state's moments on americium are the spins alone, without the orbital moments that spin–orbit coupling brings. In trivalent americium, the usual kind, the orbital moment cancels the spin, so americium may really have no moment.", "r²SCAN puts the filled 5f levels of americium too high and the empty ones too low, so the real gap may be much wider than r²SCAN's, as it was by 1.5 to 2 eV in our tests of three dioxides.", "The ground state's two gaps alone don't show whether spin–orbit coupling has inverted the bands.", "With spin–orbit coupling a gap in r²SCAN+U is usually too narrow, unless the bands are inverted, so it needn't be nearer the real one than the gap without.", "r²SCAN+U can choose the wrong magnetic order, or give one to a crystal that really has none."], "caution": "Some of these results are doubtful; see the notes after them.", "structure": {"origin_choice": 2, "cell": {"a": 5.62, "c": 7.91}, "sites": [["Ra", "2a", 0.75, 0.25, 0], ["Fe", "2c", 0.25, 0.25, 0.2594], ["Fe", "2c", 0.25, 0.25, 0.7137], ["Am", "2b", 0.75, 0.25, 0.5], ["O", "2c", 0.25, 0.25, 0.0228], ["O", "8j", 0.0026, 0.0026, 0.3133]], "relaxed_in": "r²SCAN+U (U = 2.5 eV on Fe)", "starting_structure": "a guess, made by putting other elements into another crystal's structure, with its cell estimated from like compounds, by learned potentials and a fit to DFT's volumes"}, "values": {"refractive_index_at_long_wavelengths": 2.17, "electronic_permittivity": 4.73, "refractive_index_at_589_nm": 2.27, "refractive_index_at_589_nm_by_polarisation": {"across c": 2.29, "along c": 2.25}, "birefringence_at_long_wavelengths": 0.011, "birefringence_at_589_nm": 0.037, "abbe_number": null, "onset_of_direct_absorption_at_1_per_μm_eV": 2.41, "onset_above_band_gap_eV": 0.96, "onset_of_direct_absorption_at_10_per_μm_eV": 3.33, "direct_absorption_at_589_nm_per_μm": 0, "efficiency_of_an_ideal_solar_cell_0.5_μm_thick_by_direct_absorption_percent": 7.1}, "ground_state": {"method": "r²SCAN+U", "program": "dft", "energy_above_hull_meV_per_atom": 12, "magnetic_order": "ferrimagnetic"}, "notes_on_the_results": {"notes": ["Spin–orbit coupling takes much of r²SCAN+U's gap, so this spectrum, which lacks it, may be far from the real one.", "Every transition is moved up by 1.58 eV, which makes the least direct gap 2.32 eV, as in HSE06. The band gap in HSE06 is 1.44 eV, and without a phonon or the flip of a spin nothing is absorbed between the two.", "The transition across r²SCAN+U's least direct gap, at Z, is weak: its Kane energy 2|p|²/m is 0.13 eV, as a mean over polarisations (0.20 across c and 0.00 along c). That is summed over the 2 transitions within about 0.03 eV of the lowest. The first transition at that point whose mean Kane energy is 1 eV or more lies 2.33 eV higher.", "Some polarisation reaches 1 per μm at 2.36 eV, and at 2.75 eV all of them do, a spread of 0.39 eV. By axis, it is first reached at 2.36 eV across c and 2.75 eV along c.", "Up to 9 eV, the mean ε₂, smoothed by 0.1 eV, has peaks of 1.2 at 3.4 eV, 1.1 at 4.2 eV, 5.8 at 5.6 eV and 3.8 at 6.9 eV.", "The mean index rises by 0.0935 from 656 to 486 nm, for an Abbe number of 13.6, which doesn't count, since the crystal absorbs at or near those wavelengths.", "Sunlight (AM1.5G) offers 31.1 mA/cm² above the band gap of 1.44 eV, of which a film 500 nm thick on a mirror, with no reflection at its front, absorbs 6.9 by direct transitions. With only the radiative loss of a perfect absorber with that gap, a film's efficiency would be 7.1%. That is as uncertain as the absorption near the edge.", "The shift exceeds the gap that it corrects, so the strength of the absorption near the edge is uncertain. Where that absorption is strong, the index is uncertain too, even at long wavelengths. In a magnet one shift for all transitions is crude, and those within an ion's own shell, which colour many such crystals, are missing. With Am, spin–orbit coupling could lower the edge by anything from almost nothing to about 1.2 eV, and no value from this spectrum is corrected for that. If p, d or f levels of Am form a band edge, spin–orbit coupling mixes them, which can brighten a weak or forbidden transition, though not one that parity forbids, and can shrink the spread between polarisations. r²SCAN+U misplaces the f levels of Am, so the transitions from or to them are unreliable.", "The remaining notes are on the crystal's structure and ground state.", "The crystal's relaxation began in space group P4/mmm with 9 atoms in the primitive cell, and didn't keep that symmetry.", "The crystal lies 12 meV per atom above another structure of this formula, one built by analogy with a form of BaNdFe₂O₅, in space group Pmma.", "The lowest calculated mixture of competing phases rests on the fitted energy of Fe, with which that metal's compounds are usually off by 0.1 eV for each of its atoms, and seldom by over 0.3. Alloys and other metal-rich compounds of Fe are left out in r²SCAN+U, and one of them might lower the mixture.", "Against the structure on which the magnetic orders were first compared, the lowest one's relaxation strains the crystal by up to 2.9% and shifts atoms by up to 0.18 Å."]}, "run_times": {"this_property": ["HSE06 single point with band energies, 2 runs (18 atoms, 32 k-points, bands at 1 k-point, spin-polarised): 2.9 to 3.6 min each on 32 vCPUs (Intel Xeon).", "PBEsol+U single point, 2 runs (18 atoms, 18 k-points, spin-polarised): 61 to 74 s each on 4 vCPUs (Intel Xeon).", "PBEsol+U search for the lowest filling of the orbitals (18 atoms, 18 k-points, spin-polarised, light settings): 6.6 min on 4 vCPUs (Intel Xeon).", "r²SCAN+U single point with independent-particle optics, 2 runs (18 atoms, 150 k-points, spin-polarised): 6.3 min (1 k-point for the optics, 78 empty bands) and 45 min (108 empty bands, k·p interpolation between the k-points) on 4 vCPUs (Intel Xeon).", "Together these used 7.5 vCPU-hours."]}}